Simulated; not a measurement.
{"formula": "Rb3Tl3CdBr8", "space_group": "R-3m", "property": "orbital make-up of the electronic states", "method": {"name": "r²SCAN+rVV10, with Löwdin's projections of the states", "program": "our DFT code", "known_error": "In our tests on 61 crystals, our DFT code and VASP agreed within 0.05 eV on a centre and 1 point on a share nine times in ten, but another choice of orbitals often changes a share by 10 to 60% of itself, and typically moves a centre by 0.1 eV, or by 0.3 for an early metal's d and 0.7 for a metal's p."}, "notes": ["Our DFT code projects the states on free atoms' orbitals, made orthogonal by Löwdin's method, and our own script averages over energy, so counts and shares are approximate.", "A shell's centre is the mean energy of the middle 80% of its filled states, over all its element's atoms, and its marks are the means around their 10% and 90% points. Its count includes its share of the bonds, so a formally empty shell has one too.", "In our tests against measurement (in arXiv:1505.05245 and arXiv:2007.11150), r²SCAN put the d states of Zn and Cd 1.6 to 3.2 eV too high.", "Energies are from the valence-band top, and states are counted down to −17 eV. A shell may have gaps between its marks, so its centre is a mean and needn't be a level. Weight in a distant band can pull a mark far out, and the centre too.", "The shares of the highest filled and the lowest empty state are means over any states that are degenerate with them. Those within 0.3 eV can differ, since a flatter band nearby can outweigh that state.", "These states are calculated without spin–orbit coupling, which would split Br 4p, Rb 4p and Tl 6p.", "The remaining notes are on the crystal's structure and ground state.", "Without spin–orbit coupling, the gap in r²SCAN+rVV10 of a halide of Tl or Pb is typically about 10% too narrow."], "caution": "Some of these results are doubtful; see the notes after them.", "structure": {"cell": {"a": 9.495, "c": 22.626}, "sites": [["Rb", "9d", 0.5, 0, 0.5], ["Tl", "9e", 0.5, 0, 0], ["Cd", "3b", 0, 0, 0.5], ["Br", "6c", 0, 0, 0.2522], ["Br", "18h", 0.1395, 0.8605, 0.5722]], "relaxed_in": "r²SCAN+rVV10", "starting_structure": "a calculated one from the Alexandria database"}, "values": {"filled_shells": {"Rb 4p": {"electrons_per_atom": 6.0, "centre_eV": -9.51, "lower_mark_eV": -9.6, "upper_mark_eV": -9.4}, "Tl 6s": {"electrons_per_atom": 2.0, "centre_eV": -3.27, "lower_mark_eV": -4.2, "upper_mark_eV": -0.1}, "Tl 6p": {"electrons_per_atom": 0.8, "centre_eV": null, "lower_mark_eV": null, "upper_mark_eV": -1.2}, "Cd 4d": {"electrons_per_atom": 10.0, "centre_eV": -7.2, "lower_mark_eV": -7.3, "upper_mark_eV": -7.1}, "Br 4p": {"electrons_per_atom": 5.6, "centre_eV": -1.35, "lower_mark_eV": -2.8, "upper_mark_eV": -0.5}}, "shares_within_0.3_eV_of_the_valence_band_top_percent": {"Br 4p": 72, "Tl 6s": 26, "the rest": 2}, "shares_within_0.3_eV_of_the_conduction_band_bottom_percent": {"Br 4p": 19, "Tl 6p": 13, "Tl 6s": 1, "the rest": 68}, "shares_of_the_highest_filled_state_percent": {"Br 4p": 74, "Tl 6s": 25, "the rest": 1}, "shares_of_the_lowest_empty_state_percent": {"Br 4p": 21, "Tl 6s": 2, "the rest": 78}}, "ground_state": {"method": "r²SCAN+rVV10", "program": "our DFT code", "energy_above_hull_meV_per_atom": 51, "magnetic_order": "none"}, "notes_on_the_results": {"notes": ["Part of Tl 6p lies far down, among the s bands, which pull its lower mark down to −13.7 eV, and can pull its centre too, which comes out at −3.65 eV, so neither is given as a value.", "The highest energy at which Rb 4p holds most of the states is −9.44 eV, and the next band begins 2.15 eV above that.", "The rest of the states lies in shells that aren't named, such as most elements' outer s, or in no orbital, as between the atoms. At the conduction-band bottom it is so large that the named shells are a poor description. Most metals' empty p shells aren't projected on, so their neighbours' counts and shares take in part of that weight."]}, "run_times": {"this_property": ["Our DFT code, r²SCAN+rVV10 single point with density of states (15 atoms, 4×4×4 k-mesh, 7×7×7 k-mesh for the density of states): 15 s on 16 vCPUs (AMD EPYC)."]}}